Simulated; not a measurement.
{"formula": "TiP4O12", "space_group": "C2/c", "property": "refractive index and optical absorption", "method": {"name": "r²SCAN by independent particles, moved to HSE06's gap, without excitons, local fields, phonons or spin–orbit coupling", "program": "dft", "known_error": "In our tests on 54 crystals with direct gaps over 1.2 eV, it missed the refractive index measured below the gap by 3% on average, while Abbe numbers were about a quarter too high, and absorption near the edge was often only half the measured."}, "notes": ["The onsets share the error of HSE06's gap. In our tests on 25 oxides of early transition metals to which it gave 2 to 4 eV, HSE06 missed the measured gap, mostly an edge of absorption, by 0.4 eV on average, and was usually too wide.", "The remaining notes are on the crystal's structure and ground state.", "The gap in r²SCAN is typically 20 to 30% too narrow, by our tests."], "caution": "The crystal's structure or ground state is in some doubt; see the notes after the results.", "structure": {"cell": {"a": 11.806, "b": 8.191, "c": 9.799, "beta": 116.92}, "sites": [["Ti", "4c", 0.25, 0.25, 0], ["P", "8f", -0.0086, 0.2422, 0.0282], ["P", "8f", 0.1812, 0.0057, 0.6959], ["O", "8f", 0.0324, 0.3875, 0.4058], ["O", "8f", 0.057, 0.0967, 0.1547], ["O", "8f", 0.0715, 0.2429, 0.9413], ["O", "8f", 0.1409, 0.1545, 0.5818], ["O", "8f", 0.228, 0.0693, 0.8556], ["O", "8f", 0.2267, 0.4037, 0.8354]], "relaxed_in": "r²SCAN", "starting_structure": "a calculated one from the Materials Project"}, "values": {"refractive_index_at_long_wavelengths": 1.73, "electronic_permittivity": 2.99, "refractive_index_at_589_nm": 1.76, "refractive_index_at_589_nm_by_polarisation": {"at 47° from c": 1.71, "along b": 1.73, "at 20° from a": 1.84}, "birefringence_at_long_wavelengths": 0.106, "birefringence_at_589_nm": 0.128, "abbe_number": 27, "onset_of_direct_absorption_at_1_per_μm_eV": 3.9, "onset_above_band_gap_eV": 0.25, "onset_of_direct_absorption_at_10_per_μm_eV": 4.36, "direct_absorption_at_589_nm_per_μm": 0, "efficiency_of_an_ideal_solar_cell_0.5_μm_thick_by_direct_absorption_percent": 0.1}, "ground_state": {"method": "r²SCAN", "program": "dft", "energy_above_hull_meV_per_atom": 45, "magnetic_order": "none"}, "notes_on_the_results": {"notes": ["Every transition is moved up by 1.27 eV, which makes the least direct gap 3.72 eV, as in HSE06. The band gap in HSE06 is 3.66 eV, and without phonons nothing is absorbed between the two.", "The transition across r²SCAN's least direct gap, at Γ, is forbidden or nearly so: its Kane energy 2|p|²/m is under 0.01 eV. No transition at that point up to 3.0 eV higher has a mean Kane energy of 1 eV.", "Some polarisation reaches 1 per μm at 3.86 eV, and at 4.02 eV all of them do, a spread of 0.16 eV. The first polarisation lies at 15° from c and the last at 40° from c, 55° apart.", "Up to 11 eV, the mean ε₂, smoothed by 0.1 eV, has peaks of 1.3 at 4.5 eV, 2.6 at 5.8 eV, 1.1 at 7.4 eV and 1.6 at 8.1 eV.", "The remaining notes are on the crystal's structure and ground state.", "Another structure of this formula, one from the Materials Project in space group Pbcn, lies 28 meV per atom below the crystal."]}, "run_times": {"this_property": ["HSE06 single point with band energies (34 atoms, 30 k-points, bands at 5 k-points): 69 s on 16 vCPUs (Intel Xeon).", "r²SCAN single point with independent-particle optics (34 atoms, 45 k-points, 208 bands, k·p interpolation between the k-points): 30 s on 16 vCPUs (AMD EPYC).", "r²SCAN single point with independent-particle optics (34 atoms, 45 k-points, 1 k-point for the optics, 57 empty bands): 11 s on 16 vCPUs (AMD EPYC).", "Together these used 29 vCPU-minutes."]}}